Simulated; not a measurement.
{"material": "amorphous Ga₀.₉Mg₀.₁O₁.₄₅ on Ge", "family": "amorphous insulators on silicon, germanium and other cubic channels", "design": {"channel": "Ge", "host": "Ga", "guest": "Mg", "share": 0.1, "nitrogen": 0}, "what": "one cell of amorphous Ga₀.₉Mg₀.₁O₁.₄₅", "formula": "Ga46Mg5O74", "method": "Quenched from the melt with the learned potential PET-MAD, which also gave the vibrations, and relaxed with its cell in r²SCAN (our DFT code). The gap with vibrations is from one snapshot, so its difference from the gap at rest is noisy. A gap is at Γ. It passes over one filled level for every 20 anions, and up to as many empty ones that are spread over fewer than ten atoms. The optical permittivity is from r²SCAN in VASP.", "check_against_measurements": {"summary": "This method failed its check, against internal photoemission from one group on 12 channels and photoemission from seven groups on silicon. Between channels, a change in the insulator's conduction edge over the channel's valence edge was 0.68 eV off (root mean square), where 0.5 was allowed and predicting no change gives 0.70. A change of insulator was 0.69 eV off for electrons, against 0.64, and 0.87 for holes, against 0.92. Without silica, both were about twice as far off as predicting no change. Against internal photoemission, the conduction edges of insulators other than silica lay 0.5 eV too low on silicon, on average, and 0.5 eV too high on germanium. Barriers for holes were 0.7 eV too high on average, and Al₂O₃'s and HfO₂'s on silicon 0.9 to 2.3 eV too high. Nine of the alloy channels weren't compared, SiGe among them. The channel's gap, which the barrier for electrons subtracts, is unchecked, as are the density, the permittivity and the bonds.", "properties": {}}, "caveats": ["By our own rule, a cell is partly crystallised if its cations' strongest Bragg peak is over half a perfect crystal's. Glassy ones have 0.15 to 0.4 of it, and some lie between.", "The hybrid's gaps of these glasses can miss those of real films by about 2 eV either way. Silica's is 9.9 eV against a measured 8.9 (Afanas'ev and Stesmans, 2000)."], "quench_ps": 14.4, "partly_crystallised": false, "density_g_cm3": 5.144, "optical_permittivity_zz": 3.554, "gap_ev": {"r2scan": 2.548, "hse06": 3.699, "dielectric_dependent_pbe0": 4.746, "dielectric_dependent_pbe0_with_vibrations": 4.549}, "cations": {"Ga": {"anions_around": 4.543, "median_bond_angstrom": 1.893}, "Mg": {"anions_around": 5.0, "median_bond_angstrom": 2.059}}, "largest_force_left_ev_angstrom": 0.038, "structure_from_learned_potential": {"lattice_angstrom": [[11.374, 0.0, 0.0], [0.0, 11.374, 0.0], [0.0, 0.0, 11.374]], "sites_fractional": [["O", 0.4307, 0.5101, 0.8052], ["O", 0.246, 0.9472, 0.8594], ["O", 0.8904, 0.2299, 0.4103], ["O", 0.5221, 0.4433, 0.2269], ["Ga", 0.0195, 0.301, 0.4864], ["Ga", 0.0042, 0.8567, 0.1123], ["Ga", 0.7468, 0.6946, 0.6803], ["Ga", 0.0282, 0.4156, 0.8641], ["O", 0.0853, 0.6672, 0.5839], ["O", 0.3697, 0.5359, 0.3792], ["Ga", 0.5097, 0.4444, 0.3972], ["Ga", 0.4654, 0.6337, 0.7162], ["Ga", 0.6425, 0.202, 0.1523], ["O", 0.9772, 0.0167, 0.136], ["O", 0.6283, 0.3438, 0.7826], ["O", 0.3039, 0.3661, 0.656], ["O", 0.5893, 0.6649, 0.6292], ["Ga", 0.3071, 0.2823, 0.5213], ["Ga", 0.6787, 0.978, 0.3278], ["Ga", 0.1618, 0.3347, 0.262], ["O", 0.0595, 0.0665, 0.4277], ["Ga", 0.5031, 0.1606, 0.4069], ["Ga", 0.0785, 0.057, 0.2599], ["Ga", 0.7243, 0.7667, 0.1389], ["O", 0.3609, 0.9334, 0.0797], ["Ga", 0.114, 0.2187, 0.005], ["Ga", 0.385, 0.6013, 0.9515], ["Ga", 0.8558, 0.8114, 0.3652], ["O", 0.4359, 0.7433, 0.8525], ["O", 0.6393, 0.2143, 0.3176], ["O", 0.6165, 0.0784, 0.7082], ["O", 0.7729, 0.2792, 0.6099], ["O", 0.0707, 0.9627, 0.6864], ["Ga", 0.8263, 0.5838, 0.9382], ["O", 0.7908, 0.4079, 0.2828], ["Mg", 0.3003, 0.831, 0.7392], ["O", 0.6501, 0.0273, 0.1789], ["O", 0.7941, 0.1559, 0.8523], ["Ga", 0.5104, 0.9818, 0.1114], ["Mg", 0.3045, 0.6734, 0.4647], ["O", 0.7802, 0.9748, 0.9734], ["O", 0.882, 0.7818, 0.7333], ["O", 0.2896, 0.3799, 0.1732], ["Ga", 0.101, 0.6909, 0.929], ["Ga", 0.0198, 0.8066, 0.645], ["Ga", 0.8338, 0.8445, 0.8811], ["Ga", 0.8978, 0.0732, 0.4659], ["O", 0.121, 0.7505, 0.0759], ["Ga", 0.5304, 0.4092, 0.8938], ["O", 0.1689, 0.3003, 0.4214], ["O", 0.4139, 0.0325, 0.3659], ["O", 0.7954, 0.7315, 0.9905], ["O", 0.0341, 0.4395, 0.2382], ["O", 0.4101, 0.9293, 0.6397], ["O", 0.8227, 0.5679, 0.6024], ["O", 0.231, 0.5919, 0.8901], ["O", 0.4815, 0.1584, 0.1289], ["O", 0.626, 0.0379, 0.4668], ["Ga", 0.0288, 0.5622, 0.3475], ["O", 0.6866, 0.8103, 0.3232], ["Ga", 0.1204, 0.0777, 0.5833], ["Ga", 0.3015, 0.3062, 0.8041], ["Ga", 0.8849, 0.0904, 0.0195], ["O", 0.9918, 0.8644, 0.9345], ["O", 0.9994, 0.3351, 0.0222], ["O", 0.5232, 0.0009, 0.9335], ["O", 0.8869, 0.3582, 0.7996], ["Ga", 0.6733, 0.0388, 0.8575], ["O", 0.2354, 0.852, 0.4938], ["O", 0.0795, 0.4854, 0.719], ["O", 0.7982, 0.458, 0.0385], ["O", 0.3887, 0.3454, 0.943], ["O", 0.1523, 0.6662, 0.3475], ["O", 0.6192, 0.3248, 0.0331], ["Ga", 0.3837, 0.9193, 0.4739], ["O", 0.8109, 0.2173, 0.1016], ["O", 0.878, 0.8023, 0.1971], ["O", 0.7318, 0.5818, 0.8094], ["Ga", 0.4085, 0.0846, 0.6726], ["Ga", 0.5571, 0.8296, 0.9169], ["O", 0.9997, 0.4587, 0.475], ["O", 0.0238, 0.1057, 0.9213], ["Ga", 0.0881, 0.9699, 0.8531], ["O", 0.9775, 0.8414, 0.4765], ["O", 0.3487, 0.6399, 0.1121], ["O", 0.0216, 0.2091, 0.6237], ["O", 0.481, 0.1955, 0.5776], ["Mg", 0.7713, 0.3099, 0.934], ["Ga", 0.375, 0.5202, 0.2165], ["Ga", 0.8989, 0.3721, 0.1483], ["O", 0.72, 0.8205, 0.5529], ["Ga", 0.6943, 0.9753, 0.6022], ["Ga", 0.1912, 0.6043, 0.7213], ["Ga", 0.1168, 0.8205, 0.3936], ["Ga", 0.3447, 0.0409, 0.9446], ["O", 0.8866, 0.6428, 0.3658], ["O", 0.449, 0.7764, 0.4338], ["O", 0.2619, 0.1549, 0.0308], ["Ga", 0.7434, 0.3055, 0.4093], ["Ga", 0.5988, 0.7328, 0.4671], ["O", 0.2699, 0.1261, 0.5765], ["O", 0.4094, 0.299, 0.3949], ["Ga", 0.6335, 0.4795, 0.1097], ["O", 0.6217, 0.5818, 0.4101], ["O", 0.6762, 0.8635, 0.8083], ["O", 0.8438, 0.0482, 0.6162], ["Mg", 0.2703, 0.7996, 0.1411], ["O", 0.6197, 0.3699, 0.4965], ["Ga", 0.7531, 0.5631, 0.3233], ["Ga", 0.9785, 0.5486, 0.6073], ["O", 0.5407, 0.5429, 0.9919], ["O", 0.1072, 0.2001, 0.1931], ["O", 0.988, 0.5715, 0.9216], ["Ga", 0.8747, 0.2025, 0.7127], ["O", 0.3693, 0.1511, 0.8123], ["O", 0.1356, 0.9018, 0.2516], ["Ga", 0.3717, 0.2656, 0.0838], ["Ga", 0.6158, 0.2513, 0.6458], ["Mg", 0.7572, 0.4418, 0.7027], ["O", 0.1337, 0.7578, 0.778], ["O", 0.5827, 0.8229, 0.0768], ["O", 0.1548, 0.3102, 0.8699], ["O", 0.3224, 0.6669, 0.6444], ["O", 0.7012, 0.6122, 0.1792], ["O", 0.8394, 0.9818, 0.3512]]}, "structure_after_r2scan": {"lattice_angstrom": [[11.476, -0.024, 0.107], [-0.024, 11.515, 0.089], [0.107, 0.089, 11.026]], "sites_fractional": [["O", 0.4361, 0.5148, 0.8027], ["O", 0.2422, 0.9444, 0.8663], ["O", 0.8931, 0.2288, 0.4054], ["O", 0.5225, 0.4464, 0.2319], ["Ga", 0.0177, 0.3008, 0.4826], ["Ga", 0.0019, 0.8591, 0.1122], ["Ga", 0.755, 0.6883, 0.6722], ["Ga", 0.0259, 0.4125, 0.8643], ["O", 0.0881, 0.6647, 0.5812], ["O", 0.3702, 0.5348, 0.3873], ["Ga", 0.5097, 0.4459, 0.4045], ["Ga", 0.4676, 0.6414, 0.7142], ["Ga", 0.641, 0.2018, 0.1577], ["O", 0.9752, 0.0191, 0.1361], ["O", 0.6296, 0.3431, 0.7833], ["O", 0.3081, 0.367, 0.6541], ["O", 0.5936, 0.6846, 0.632], ["Ga", 0.3023, 0.2852, 0.5167], ["Ga", 0.675, 0.9746, 0.3326], ["Ga", 0.157, 0.3399, 0.2545], ["O", 0.0579, 0.0656, 0.4248], ["Ga", 0.4958, 0.1614, 0.4033], ["Ga", 0.0802, 0.0581, 0.2546], ["Ga", 0.7226, 0.7675, 0.1419], ["O", 0.3607, 0.9331, 0.0859], ["Ga", 0.1116, 0.217, 0.0067], ["Ga", 0.3884, 0.604, 0.9531], ["Ga", 0.8512, 0.8111, 0.3778], ["O", 0.4382, 0.7476, 0.8533], ["O", 0.6423, 0.2064, 0.3309], ["O", 0.6212, 0.0868, 0.71], ["O", 0.7722, 0.276, 0.6033], ["O", 0.0734, 0.9594, 0.6847], ["Ga", 0.827, 0.5868, 0.937], ["O", 0.7891, 0.4067, 0.289], ["Mg", 0.2969, 0.8304, 0.7427], ["O", 0.6469, 0.0293, 0.1809], ["O", 0.7956, 0.1613, 0.859], ["Ga", 0.5087, 0.9811, 0.1164], ["Mg", 0.3074, 0.6773, 0.4616], ["O", 0.7797, 0.9756, 0.9722], ["O", 0.8843, 0.7755, 0.7334], ["O", 0.2905, 0.3823, 0.1711], ["Ga", 0.1034, 0.6818, 0.933], ["Ga", 0.024, 0.8029, 0.6454], ["Ga", 0.8338, 0.8487, 0.8778], ["Ga", 0.897, 0.0738, 0.4641], ["O", 0.1179, 0.7514, 0.0763], ["Ga", 0.5311, 0.4119, 0.8937], ["O", 0.1672, 0.3007, 0.4172], ["O", 0.4144, 0.0332, 0.3587], ["O", 0.7887, 0.7327, 0.9846], ["O", 0.0325, 0.4438, 0.2302], ["O", 0.4044, 0.9304, 0.6413], ["O", 0.8282, 0.5626, 0.5956], ["O", 0.2352, 0.5911, 0.8925], ["O", 0.4808, 0.1601, 0.137], ["O", 0.6101, 0.0054, 0.4798], ["Ga", 0.0301, 0.5662, 0.3411], ["O", 0.6827, 0.8096, 0.3158], ["Ga", 0.1182, 0.0781, 0.5808], ["Ga", 0.3022, 0.3037, 0.805], ["Ga", 0.8818, 0.0932, 0.0191], ["O", 0.9872, 0.8694, 0.9345], ["O", 0.9906, 0.3295, 0.0188], ["O", 0.5237, 0.0038, 0.9349], ["O", 0.8873, 0.3594, 0.7915], ["Ga", 0.6734, 0.0471, 0.8617], ["O", 0.2413, 0.8489, 0.4847], ["O", 0.0848, 0.4836, 0.7187], ["O", 0.7977, 0.4585, 0.0384], ["O", 0.393, 0.3405, 0.9402], ["O", 0.1546, 0.6678, 0.3381], ["O", 0.6196, 0.3269, 0.0381], ["Ga", 0.3905, 0.9169, 0.4702], ["O", 0.8072, 0.2165, 0.1069], ["O", 0.8761, 0.805, 0.1991], ["O", 0.7333, 0.5777, 0.8061], ["Ga", 0.3998, 0.0838, 0.669], ["Ga", 0.5582, 0.8377, 0.9111], ["O", 0.0039, 0.4575, 0.4715], ["O", 0.0243, 0.1085, 0.9174], ["Ga", 0.0871, 0.9723, 0.8546], ["O", 0.9832, 0.8406, 0.4761], ["O", 0.3479, 0.6413, 0.1161], ["O", 0.0205, 0.2073, 0.6237], ["O", 0.4807, 0.191, 0.5751], ["Mg", 0.7705, 0.3138, 0.9354], ["Ga", 0.3759, 0.5187, 0.2196], ["Ga", 0.895, 0.3714, 0.1502], ["O", 0.7422, 0.8107, 0.5385], ["Ga", 0.6969, 0.9635, 0.614], ["Ga", 0.1942, 0.6031, 0.72], ["Ga", 0.1193, 0.8192, 0.3891], ["Ga", 0.3399, 0.0394, 0.9497], ["O", 0.889, 0.643, 0.3646], ["O", 0.4535, 0.7761, 0.4294], ["O", 0.2606, 0.1543, 0.0361], ["Ga", 0.744, 0.3027, 0.42], ["Ga", 0.6024, 0.7345, 0.4605], ["O", 0.2654, 0.1299, 0.5744], ["O", 0.4092, 0.3004, 0.3907], ["Ga", 0.6355, 0.481, 0.1126], ["O", 0.6235, 0.5811, 0.4166], ["O", 0.6788, 0.878, 0.793], ["O", 0.842, 0.0467, 0.62], ["Mg", 0.2659, 0.798, 0.1434], ["O", 0.616, 0.3719, 0.5057], ["Ga", 0.757, 0.5613, 0.3286], ["Ga", 0.9832, 0.5454, 0.6068], ["O", 0.5389, 0.5417, 0.9955], ["O", 0.1013, 0.2049, 0.1904], ["O", 0.9874, 0.569, 0.9229], ["Ga", 0.8743, 0.2029, 0.7121], ["O", 0.3623, 0.1478, 0.813], ["O", 0.1363, 0.9052, 0.2445], ["Ga", 0.3715, 0.2631, 0.0867], ["Ga", 0.6126, 0.2476, 0.6476], ["Mg", 0.7555, 0.4389, 0.6967], ["O", 0.1343, 0.7541, 0.7791], ["O", 0.5838, 0.8255, 0.0748], ["O", 0.1573, 0.3139, 0.8747], ["O", 0.3249, 0.6704, 0.6442], ["O", 0.7052, 0.6113, 0.1803], ["O", 0.8328, 0.9796, 0.3568]]}, "run_times": ["r²SCAN and HSE06 on the channel's crystal in our DFT code (8 atoms): 44 s on 16 vCPUs (Intel Xeon).", "melt, quench and vibrations of the glass with PET-MAD, 6 runs (125 atoms): 1,055 to 1,255 s each on 4 vCPUs (Intel Xeon).", "r²SCAN relaxation of the glass in our DFT code, 6 runs (125 atoms): 165 to 654 s each on 16 vCPUs (AMD EPYC, Intel Xeon).", "levels of the glass in our DFT code, once with HSE06 and twice with dielectric-dependent PBE0, 6 runs (125 atoms): 412 to 789 s each on 16 vCPUs (AMD EPYC, Intel Xeon).", "melt and quench of the insulator on the channel with PET-MAD, 10 runs (256 atoms): 844 to 1,543 s each on 16 vCPUs (AMD EPYC, Intel Xeon).", "r²SCAN relaxation of the stack in our DFT code, 10 runs (256 atoms): 254 to 946 s each on 16 vCPUs (AMD EPYC, Intel Xeon)."]}